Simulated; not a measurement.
{"formula": "CaMg3(CO3)4", "space_group": "R32", "property": "orbital make-up of the electronic states", "method": {"name": "r²SCAN, with Löwdin's projections of the states", "program": "our DFT code", "known_error": "In our tests on 61 crystals, our DFT code and VASP agreed within 0.05 eV on a centre and 1 point on a share nine times in ten, but another choice of orbitals often changes a share by 10 to 60% of itself, and typically moves a centre by 0.1 eV, or by 0.3 for an early metal's d and 0.7 for a metal's p."}, "notes": ["Our DFT code projects the states on free atoms' orbitals, made orthogonal by Löwdin's method, and our own script averages over energy, so counts and shares are approximate.", "A shell's centre is the mean energy of the middle 80% of its filled states, over all its element's atoms, and its marks are the means around their 10% and 90% points. Its count includes its share of the bonds, so a formally empty shell has one too.", "What a shell has below the lowest energy that is counted, as in the 2s bands of N, O and F, is left out, so its count can be short.", "Energies are from the valence-band top, and states are counted down to −12 eV. A shell may have gaps between its marks, so its centre is a mean and needn't be a level. Weight in a distant band can pull a mark far out, and the centre too.", "The shares of the highest filled and the lowest empty state are means over any states that are degenerate with them. Those within 0.3 eV can differ, since a flatter band nearby can outweigh that state.", "The rest of the states lies in shells that aren't named, such as most elements' outer s, or in no orbital, as between the atoms. Most metals' empty p shells aren't projected on, so their neighbours' counts and shares take in part of that weight.", "The empty d shell of Ca is projected on for the shares, and not for the counts.", "The d shell of Ca is wide enough to take in part of the neighbours' states, so its weight in the filled states can be too high.", "The remaining notes are on the crystal's structure and ground state.", "The gap in r²SCAN is typically 20 to 30% too narrow, by our tests."], "values": {"filled_shells": {"C 2p": {"electrons_per_atom": 1.4, "centre_eV": -6.09, "lower_mark_eV": -6.9, "upper_mark_eV": -5.1}, "O 2p": {"electrons_per_atom": 4.9, "centre_eV": -3.23, "lower_mark_eV": -7.4, "upper_mark_eV": -0.7}}, "shares_within_0.3_eV_of_the_valence_band_top_percent": {"O 2p": 98, "the rest": 1}, "shares_within_0.3_eV_of_the_conduction_band_bottom_percent": {"C 2p": 50, "O 2p": 30, "Ca 3d": 9, "the rest": 11}, "shares_of_the_highest_filled_state_percent": {"O 2p": 99, "the rest": 1}, "shares_of_the_lowest_empty_state_percent": {"C 2p": 50, "O 2p": 23, "Ca 3d": 8, "the rest": 19}}, "structure": {"cell": {"a": 9.506, "c": 7.773}, "sites": [["Ca", "3a", 0, 0, 0], ["Mg", "9d", 0.5439, 0, 0], ["C", "3b", 0, 0, 0.5], ["C", "9e", 0.4553, 0, 0.5], ["O", "9e", 0.5909, 0, 0.5], ["O", "9e", 0.8649, 0, 0.5], ["O", "18f", 0.0106, 0.2088, 0.1826]], "relaxed_in": "r²SCAN", "starting_structure": "a measured one from the Crystallography Open Database"}, "ground_state": {"method": "r²SCAN", "program": "our DFT code", "energy_above_hull_meV_per_atom": 5, "magnetic_order": "none"}, "run_times": {"this_property": ["Our DFT code, r²SCAN single point with density of states, 2 runs (20 atoms, 5×5×5 k-mesh, 10×10×10 k-mesh for the density of states): 18 to 21 s each on 16 vCPUs (AMD EPYC).", "Of these, the runs added for the analysis of the shells used 5.6 vCPU-minutes.", "Of these, the runs added for the analysis of the band edges used 4.8 vCPU-minutes."]}}